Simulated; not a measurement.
{"what": "the P 2p and O 1s XPS lines at a defect", "defect": "a dangling bond on Si, backed by three O", "passivant": "P in place of the Si", "place": "5.9 Å into the amorphous SiO₂ from interface 1, Si(001) under nitrided SiO₂", "stack": "nitrided SiO₂ on Si(001)", "series": ["XPS lines: one dangling bond's passivants (at H148, a dangling bond on Si, backed by three O) in a stack of nitrided SiO₂ on Si(001), by the passivant"], "model": "The clean cell has 262 atoms and is 12.2 × 12.2 Å in the plane. It repeats 18 Å of Si and 12 Å of amorphous SiO₂, with no vacuum. In the plane the Si has r²SCAN's lattice constant (a = 5.444 Å). The film is one small, fully bonded network of about 2.3 g/cm³, which stands in for the glass. It has six N atoms near interface 1 and three near interface 2, but its band edges and permittivity are taken as the pure oxide's. The channel's atoms with one, two and three bonds to O or N number 4, 4 and 2 at interface 1, and 4, 6 and 1 at interface 2. The cell is one of 48 networks that were annealed by switching bonds under a model of springs, with five H atoms on chosen sorts of site. The learned potential PET-MAD relaxed the lowest, and r²SCAN chose among eight for a low energy, a clean gap, a small field in the channel and a usual density. The cell was aged until 47 anneals and pushes with PET-MAD proposed nothing that r²SCAN put 0.01 eV lower. r²SCAN then relaxed its atoms and its period. A real interface has many local structures, and this is only one.", "method": "XPS binding energies by ΔSCF in VASP 6.6.1, with plane waves to 420 eV and PAW potentials, in the screened hybrid HSE06, the meta-GGA r²SCAN and the GGA PBEsol, each self-consistent. A binding energy is the total energy with one core electron taken from one atom, less the ground state's, with the atoms held. The valence electrons relax about the hole. The hole is spherical and has no spin, and the other core electrons are frozen, so there are no multiplets, spin–orbit splittings, satellites or widths. The structures were relaxed beforehand in our DFT code's HSE06. The runs have the one k-point (¼, ¼, ¼). The electron leaves the cell, and the hole's periodic images are removed by this study's own solution of Komsa and Pasquarello's model, with the layers' calculated optical permittivities. That leaves a lone hole at its nearest interface, with the thick layer on each side going on for ever, and with any layer of under 8.5 Å between them as it is. No layer has free carriers. The defect has the lowest form that a search found near its site, from starts that were built by rule or proposed by learned potentials. It's named as it was built, and its bonds show what it became. Only a few of the added and near atoms have a hole. Most near ones were picked for a bond to an added atom or for the largest change of their potential in our DFT code, so they aren't typical. Each charge has the spin that a search for lower electronic states found in our DFT code, and keeps it with the hole. Of the charges that stayed at the defect, those given are up to three that HSE06 has lowest as the Fermi level crosses the gap of Si, with the one at its top, and the neutral one of a bare O vacancy. None under −4 was tried, and those over +4 only for some impurities and added protons. The defect's own images are removed by that model too, with static permittivities, and its cell is lined up with the clean stack at the far atoms. The PAW files are H, N, O, P_GW and Si_GW. VASP's warning from BRMIX comes once, as a charged cell's run starts from neutral atoms' densities, and is harmless there. Where mixing didn't settle, a run went on by direct minimisation, and any error from FEXCP is that first try's.", "known_errors": "Against measurements, this study's HSE06 values (r²SCAN's at metals) were off on average by 0.32 eV (28.4%) in 55 shifts of atoms at interfaces or defects (with the right sign in 50 of the 51 of 0.3 eV or more), 0.33 eV (12.1%) in 16 shifts between layers (with the right sign in 16 of the 16 of 0.3 eV or more) and 0.42 eV (42% of a typical shift of 1 eV) in 38 lines counted from another element's or from a metal's Fermi level. Our marks are 25% with nine right signs in ten for each of the first two groups, and 0.5 eV for the third. By those, the first misses. Without GeO₂'s values, whose miss led us to change Ge's PAW file, the first group was 0.29 eV (26.6%) off, and the first misses. 49 more measured values have no calculated one. A measured peak's assignment to a bonding is itself often inferred, and some were measured on another shell, as Ga's and Ge's 3d. Of the shifts in the first two groups, O's 12 were 0.50 eV (32.1%) off. As a test of the frozen core, HSE06's shifts between gas molecules were set against all-electron ΔSCF in PySCF: P 2p was, on average over 2 shifts, 0.44 eV (8%) too large; O 1s was, on average over 15 shifts, 0.02 eV (1%) off. In r²SCAN, a cell of twice the area moved six shifts in three clean stacks by up to 0.04 eV (4% of a shift of 1 eV), and a 4 × 4 mesh of k-points by up to 0.01. A shift between two layers includes this model's interface dipole. Its error can only be judged from the band offsets, which have the functional's own error too. Over this study's defects the size checks average 0.02, 0.03 and 0.07 eV at charges 0, ±1 and ±2 (about 9, 3 and 6% of the initial-state changes), though far-reaching forms have none. At ±3 and ±4, where few have one, the correction for the defect's images averages 0.4 eV (25%). No higher charge has one, so those are the least sure. ", "notes": ["A hole and its periodic images can pull an empty level under the filled ones, and the lowest state then has electrons in that level, which sudden photoemission need not put there. Where that happened or was likely, or the run didn't settle, the value is instead that of the state which direct minimisation reaches from the ground state's orbitals, with no empty bands, of which VASP warns. That is so in PBEsol for P263 in charge 0."], "conventions": "A shift is positive where the binding energy is higher, and counts from a layer's mean line in the clean stack: O 1s from that of the amorphous SiO₂. A mean line is that of the layer's regular inner atoms, with their mean initial state and the mean screening of up to three of them. A shift's initial-state part is that of the core's Kohn–Sham level in the ground state, and its final-state part is the rest, which comes from how the hole is screened. Each binding energy is calculated as a difference from the same line in a gas, and put on an absolute scale by the measured P 2p₃/₂ at 136.87 eV in PH₃ (as given in Perry, J. Am. Chem. Soc., 97, 4899, 1975, on an old scale that is probably about 0.2 eV low) and O 1s at 539.9 eV in H₂O (as given in Huang, J. Chem. Theory Comput., 20, 7990, 2024). A shift uses no measured value. The valence edge of Si is its bulk's, at the layer's middle in the clean stack, in each functional's own bands, and a crystal's includes spin–orbit coupling. Its distance from this cell's last filled level is our DFT code's, with r²SCAN's for PBEsol. A measurement from the Fermi level is higher by that level's height over the edge. An IAO charge is an atom's charge in our DFT code's intrinsic atomic orbitals, in HSE06, without the hole. Atoms keep their numbers in the clean stack. A depth counts from the plane that divides two layers, which an interface's own atoms can lie on either side of. Both interfaces are Si(001) under nitrided SiO₂. Added atoms follow the last. A change is an atom's binding energy with the defect, less its own in the clean stack. Places in Å count from the defect's centre, with z across the layers.", "mean_lines_of_the_clean_stack": [{"line": "O 1s", "layer": "amorphous SiO₂", "inner_atoms": 36, "of_which_a_hole_counts_in_the_mean": 3, "shift_eV": "the zero", "O 1s binding energy from the valence edge of Si, eV": {"HSE06": 532.2, "r²SCAN": 532.53, "PBEsol": 532.69}, "standard_deviation_of_their_initial_state_shifts_in_PBEsol_eV": 0.14, "slope_of_the_layer's_initial_state_shifts_along_z_in_PBEsol_eV_per_nm": -0.05, "part of the line that is screening by the other layers, in the continuum model, eV": -0.22}], "the_same_atoms_in_the_clean_stack": [{"atom": "O199", "place": "4.3 Å into the amorphous SiO₂ from interface 1", "bonds_angstrom": {"Si176": 1.613, "Si147": 1.628}, "bond_angles_degrees": [128], "iao_charge": -0.91, "O 1s shift, eV": {"HSE06": -0.38, "r²SCAN": -0.38, "PBEsol": -0.37}, "parts_of_PBEsol's_shift_eV": {"initial_state": -0.21, "final_state": -0.16}}, {"atom": "O196", "place": "5.6 Å into the amorphous SiO₂ from interface 1", "bonds_angstrom": {"Si159": 1.618, "Si147": 1.627}, "bond_angles_degrees": [141], "iao_charge": -0.91, "O 1s shift, eV": {"HSE06": 0.09, "r²SCAN": 0.09, "PBEsol": 0.07}, "parts_of_PBEsol's_shift_eV": {"initial_state": 0.07, "final_state": 0.0}}], "with_the_defect": [{"charge": "0", "net_spin_moment_mu_B": 0, "Fermi levels at which our DFT code's HSE06 has it lowest of the charges that stayed at the defect, in eV over the valence edge of Si where that layer comes nearest, in a gap of 1.13 eV": [0.0, 1.13], "place": "5.9 Å into the amorphous SiO₂ from interface 2", "new_bonds_angstrom": {"O196–P263": 1.63, "O199–P263": 1.63, "O206–P263": 1.64}, "atoms_with_a_hole": [{"atom": "P263", "which": "added", "place": "5.9 Å into the amorphous SiO₂ from interface 2", "bonds_angstrom": {"O199": 1.629, "O196": 1.63, "O206": 1.64}, "bond_angles_degrees": [95, 102, 104], "iao_charge": 1.29, "P 2p₃/₂ binding energy from the valence edge of Si, eV": {"HSE06": 132.98, "r²SCAN": 133.13, "PBEsol": 133.1}}, {"atom": "O199", "which": "bonded to the added P", "place": "4.4 Å into the amorphous SiO₂ from interface 1", "bonds_angstrom": {"P263": 1.629, "Si176": 1.629}, "bond_angles_degrees": [126], "iao_charge": -0.86, "O 1s shift, eV": {"HSE06": -0.3, "r²SCAN": -0.29, "PBEsol": -0.29}, "parts_of_PBEsol's_shift_eV": {"initial_state": 0.17, "final_state": -0.46}, "change_eV": {"HSE06": 0.08, "r²SCAN": 0.09, "PBEsol": 0.08}, "parts_of_PBEsol's_change_eV": {"initial_state": 0.38, "final_state": -0.3}}, {"atom": "O196", "which": "bonded to the added P", "place": "5.6 Å into the amorphous SiO₂ from interface 1", "bonds_angstrom": {"P263": 1.63, "Si159": 1.636}, "bond_angles_degrees": [135], "iao_charge": -0.86, "O 1s shift, eV": {"HSE06": 0.08, "r²SCAN": 0.09, "PBEsol": 0.07}, "parts_of_PBEsol's_shift_eV": {"initial_state": 0.41, "final_state": -0.34}, "change_eV": {"HSE06": -0.01, "r²SCAN": 0.0, "PBEsol": 0.0}, "parts_of_PBEsol's_change_eV": {"initial_state": 0.34, "final_state": -0.34}}], "near_atoms_angstrom": {"P263": [0.0, 0.0, 0.0], "O199": [0.48, 0.15, -1.55], "O196": [-1.38, -0.79, -0.36], "O206": [-0.55, 1.5, 0.38], "Si176": [1.8, 0.95, -2.07], "Si159": [-1.82, -2.36, -0.49], "Si156": [-0.2, 2.85, 1.26], "O200": [1.57, 2.44, -1.45], "O248": [3.11, 0.4, -1.28], "O249": [0.31, 0.11, 3.38], "O253": [-1.08, -3.24, 0.64], "O211": [1.49, -3.04, 1.04], "O227": [1.6, -2.73, -1.63], "O190": [2.59, -0.67, 2.36], "O239": [-2.17, -0.72, 2.96], "O226": [1.35, 3.3, 1.2], "O238": [-0.19, -2.42, 2.98]}, "PBEsol's initial-state changes of the near atoms' lines, with no hole, eV": {"O199 1s": 0.38, "O196 1s": 0.34, "O206 1s": 0.31, "Si176 2p": 0.14, "Si159 2p": 0.15, "Si156 2p": 0.15, "O200 1s": 0.02, "O248 1s": 0.03, "O249 1s": -0.03, "O253 1s": 0.03, "O211 1s": -0.03, "O227 1s": 0.01, "O190 1s": -0.06, "O239 1s": 0.0, "O226 1s": 0.03, "O238 1s": -0.03}}], "agreement_of_the_functionals_on_the_changes": {"margin": 0.1, "all methods": {"on_each_atom's_sign": {"agree": 0, "disagree": 0, "too_close_to_tell": 2}, "on_each_pair's_order": {"agree": 0, "disagree": 0, "too_close_to_tell": 1}}, "r²SCAN against HSE06": {"on_each_atom's_sign": {"agree": 0, "disagree": 0, "too_close_to_tell": 2}, "on_each_pair's_order": {"agree": 0, "disagree": 0, "too_close_to_tell": 1}, "mean_difference": 0.01, "mean_absolute_difference_as_percent_of_the_mean_size": null, "mean_absolute_difference_in_changes_between_atoms_as_percent_of_their_mean_size": null}, "PBEsol against HSE06": {"on_each_atom's_sign": {"agree": 0, "disagree": 0, "too_close_to_tell": 2}, "on_each_pair's_order": {"agree": 0, "disagree": 0, "too_close_to_tell": 1}, "mean_difference": 0.005, "mean_absolute_difference_as_percent_of_the_mean_size": null, "mean_absolute_difference_in_changes_between_atoms_as_percent_of_their_mean_size": null}}, "median minutes for one hole on 32 CPUs, with each functional starting from the last one's orbitals": {"PBEsol": 4.1, "r²SCAN": 5.4, "HSE06": 23.0}, "run_times": ["single points of the ground state in VASP, in PBEsol, then r²SCAN, then HSE06, 2 runs (261 to 262 atoms): 2,284 to 2,719 s each on 32 vCPUs (AMD EPYC).", "single points with a core hole in VASP, in PBEsol, then r²SCAN, then HSE06, 8 runs (261 to 262 atoms): 1,516 to 2,759 s each on 32 vCPUs (AMD EPYC).", "single points with a core hole and no empty bands in VASP, from PBEsol's ground state, in PBEsol (261 atoms): 492 s on 32 vCPUs (AMD EPYC)."]}